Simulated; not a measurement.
{"formula": "LaMn2P2", "space_group": "I4/mmm", "property": "altermagnetism and spin splitting", "method": {"name": "r²SCAN", "program": "dft", "known_error": "Its classing of a given order agreed with a second analysis for all 137 antiferromagnets in our tests, so it is as sure as the calculated order and structure."}, "notes": ["In the calculated order, spins are opposed in all of the Mn–Mn pairs at 2.75 Å and in none at 3.89 Å. The real crystal's pattern can be another.", "The remaining notes are on the crystal's structure and ground state.", "r²SCAN can give a metal moments that are too large, or that the real one lacks, and can choose the wrong order.", "r²SCAN's large moments on Mn made several metals' volumes over 5% too large in our tests."], "structure": {"cell": {"a": 3.888, "c": 12.269}, "sites": [["La", "2a", 0, 0, 0], ["Mn", "4d", 0, 0.5, 0.25], ["P", "4e", 0, 0, 0.366]], "relaxed_in": "r²SCAN", "starting_structure": "a calculated one, made by putting other elements into a structure from the Materials Project or the Crystallography Open Database and relaxing it with the learned potential PET-OMat"}, "values": {"is_altermagnet": false, "largest_spin_moment_within_a_sphere_μB": 3.48}, "ground_state": {"method": "r²SCAN", "program": "dft", "energy_above_hull_meV_per_atom": 9, "magnetic_order": "antiferromagnetic"}, "notes_on_the_results": {"notes": ["It isn't an altermagnet, since a translation takes one spin's atoms to the other's, which makes the two spins' bands the same at every k-point. None of the orders that were searched is one."]}}